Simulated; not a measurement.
{"formula": "Ba4OI6", "space_group": "P6_3mc", "property": "lattice thermal conductivity", "of": {"temperature_K": 300}, "method": {"name": "the phonons' Boltzmann equation with three-phonon, four-phonon and isotope scattering, and wave-like tunnelling between branches, on forces from r²SCAN+rVV10", "program": "The DFT code, phono3py 4.13 and FourPhonon 1.3, with our own scripts for the force constants", "known_error": "In our test of r²SCAN near 300 K on 44 crystals that are bonded in three dimensions, it lay typically 13% above single crystals' measured values and 50% above polycrystals', and one in ten was off by a factor of 2."}, "notes": ["The conductivity is a mean over directions, for the perfect lattice as it is at 0 K, whether or not that survives to this temperature.", "The force constants were fitted to the forces in 64 randomly displaced supercells, with Born charges found by perturbation theory with r²SCAN.", "The strongest bonds set the cubic forces' share, which says little of a loosely held atom.", "The carriers' medians are weighted by the heat that each mode carries, and that of the free path needn't be the product of the other two. These medians follow whichever modes still carry the heat, so more scattering can raise them.", "Branches are counted from the lowest at each wavevector.", "The phonons' mesh has 343 wavevectors, and a listed mode's share of the heat is that of all its equivalent wavevectors together. The modes nearest Γ also stand for the longer waves that the mesh misses, so their shares, and those of the lowest frequencies, depend on the mesh.", "Tunnelling between branches is in the conductivity, and is left out of the shares of the heat and of the medians.", "An element's sites are numbered in the order in which the structure lists them.", "Wavevectors q are in the reciprocal axes of the conventional cell.", "The values leave out spin–orbit coupling.", "The remaining notes are on the crystal's structure and ground state.", "The gap of a halide in r²SCAN+rVV10 is typically 25 to 35% too narrow, by our tests.", "With spin–orbit coupling a gap in r²SCAN+rVV10 is usually too narrow, so it needn't be nearer the real one than the gap without."], "caution": "The crystal's structure or ground state is in some doubt; see the notes after the results.", "values": {"conductivity_W_per_m_K": 0.57, "conductivity_by_axis_W_per_m_K": {"a": 0.57, "b": 0.57, "c": 0.56}, "isotopically_pure_conductivity_W_per_m_K": 0.57, "conductivity_in_100_nm_grains_W_per_m_K": 0.47, "conductivity_by_axis_within_one_100_nm_grain_W_per_m_K": {"a": 0.47, "b": 0.47, "c": 0.46}, "frequency_below_which_heat_is_carried_in_100_nm_grains_cm-1": {"50%": 24, "90%": 88}, "percent_of_heat_by_the_lowest_three_branches_in_100_nm_grains": 65, "lattice_thermal_diffusivity_mm2_per_s": 0.55, "isochoric_heat_capacity_MJ_per_m3_K": 1.03, "heat_carriers": {"median_free_path_nm": 19, "median_speed_km_per_s": 1.3, "median_lifetime_ps": 12, "percent_of_heat_capacity_that_carries_half_the_heat": 0.73}, "frequency_below_which_heat_is_carried_cm-1": {"50%": 20, "90%": 79}, "percent_of_heat_by_frequency_cm-1": {"0 to 10": 11, "10 to 20": 34, "20 to 30": 26, "30 to 40": 9, "40 to 50": 2, "50 to 60": 2, "60 to 70": 3, "70 to 80": 3, "80 to 90": 3, "90 to 100": 2, "over 100": 5}, "percent_of_heat_by_branch": {"1": 24, "2": 22, "3": 27, "4": 3, "5": 2, "6": 1, "7 to 66": 21}, "modes_that_carry_the_most_heat": [{"branch": 3, "at": "q = (1/7, 0, 0)", "equivalent_wavevectors": 6, "frequency_cm-1": 15, "speed_km_per_s": 2.8, "lifetime_ps": 30, "percent_of_heat": 7.5}, {"branch": 3, "at": "q = (1/7, 0, 1/7)", "equivalent_wavevectors": 12, "frequency_cm-1": 20, "speed_km_per_s": 2.5, "lifetime_ps": 18, "percent_of_heat": 6.8}, {"branch": 1, "at": "q = (1/7, 0, 0)", "equivalent_wavevectors": 6, "frequency_cm-1": 7, "speed_km_per_s": 1.4, "lifetime_ps": 75, "percent_of_heat": 4.7}, {"branch": 1, "at": "q = (1/7, 0, 1/7)", "equivalent_wavevectors": 12, "frequency_cm-1": 11, "speed_km_per_s": 1.4, "lifetime_ps": 33, "percent_of_heat": 4.2}, {"branch": 3, "at": "q = (0, 0, 1/7)", "equivalent_wavevectors": 2, "frequency_cm-1": 15, "speed_km_per_s": 2.6, "lifetime_ps": 38, "percent_of_heat": 3.5}, {"branch": 2, "at": "q = (1/7, 0, 1/7)", "equivalent_wavevectors": 12, "frequency_cm-1": 11, "speed_km_per_s": 1.4, "lifetime_ps": 27, "percent_of_heat": 3.2}, {"branch": 2, "at": "q = (1/7, 0, 0)", "equivalent_wavevectors": 6, "frequency_cm-1": 8, "speed_km_per_s": 1.5, "lifetime_ps": 43, "percent_of_heat": 3.2}, {"branch": 3, "at": "q = (1/7, 1/7, 1/7)", "equivalent_wavevectors": 12, "frequency_cm-1": 27, "speed_km_per_s": 2.0, "lifetime_ps": 9.7, "percent_of_heat": 1.8}], "heat_capacity_weighted_anharmonic_linewidth_percent_of_frequency": 2.9, "cubic_forces_at_classical_thermal_displacements_percent_of_harmonic": 21, "four_phonon_percent_of_heat_carrying_phonons_scattering": 11, "tunnelling_percent_of_conductivity": 23}, "structure": {"cell": {"a": 10.879, "c": 8.428}, "sites": [["Ba", "2b", "1/3", "2/3", 0], ["Ba", "6c", 0.2041, 0.7959, 0.393], ["O", "2b", "1/3", "2/3", 0.2989], ["I", "6c", 0.1363, 0.8637, 0.0083], ["I", "6c", 0.4679, 0.5321, 0.6966]], "relaxed_in": "r²SCAN+rVV10", "starting_structure": "a measured one from the Crystallography Open Database"}, "ground_state": {"method": "r²SCAN+rVV10", "program": "dft", "energy_above_hull_meV_per_atom": 0, "magnetic_order": "none"}, "notes_on_the_results": {"notes": ["The conductivity would be 14% higher without four-phonon scattering, and unchanged in the relaxation-time approximation.", "Our own correction for the longest sound waves, which phono3py's mesh samples poorly, gives 12% of the conductivity.", "The grains' walls are taken to scatter every phonon. The conductivity in grains includes 0.13 W/(m K) of tunnelling, which was calculated again with the walls' scattering added to the modes' widths. The values by axis within one grain include tunnelling.", "Tunnelling isn't calculated again for the mean values without four-phonon scattering and with one isotope of each element, but is held at 0.13 W/(m K).", "By the fitted force constants, the lowest optical mode at Γ is 36 cm⁻¹, moving the atoms mostly perpendicular to c, with 57% of its kinetic energy on I (33% on I1 and 24% on I2) and 42% on Ba (37% on Ba1); and the lowest mode of the waves that double the cell, at M, is 21 cm⁻¹, moving the atoms mostly along c, with 59% of its kinetic energy on I (30% on I1 and 28% on I2) and 40% on Ba (29% on Ba2 and 11% on Ba1). Under 40 cm⁻¹ the fit can be off by tens of cm⁻¹, and can hide a weak instability. A mode can be low because its atoms are heavy, so these shares needn't show which atom is held most loosely.", "A separate calculation of its harmonic spectrum, by frozen waves, found no imaginary mode at its own wavevectors.", "The remaining notes are on the crystal's structure and ground state.", "The ground state's band edges weren't searched for again with spin–orbit coupling, so its gap with that may be too wide."]}, "run_times": {"this_property": ["Drawing of randomly displaced supercells: 2 s on 4 vCPUs (AMD EPYC).", "r²SCAN+rVV10 single point, 68 runs: from 10 s (88 atoms, 1 k-point) to 70 s (110 atoms, 4 k-points) on 16 vCPUs, summing to 31 min.", "r²SCAN DFPT permittivity and Born charges with their ground state (22 atoms, 3×3×3 k-mesh, further k-points of its own for the field's response): 55 s on 16 vCPUs (AMD EPYC).", "phono3py and FourPhonon, phonon Boltzmann transport with three-phonon scattering and randomly sampled four-phonon processes, after a fit of force constants to given forces (22 atoms, 343 three-phonon q-points): 2.4 min on 16 vCPUs (AMD EPYC).", "Together these used 9.0 vCPU-hours."]}}